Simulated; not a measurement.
{"formula": "Sc6CuSe2", "space_group": "P-62m", "property": "a calculation that gave no result", "of": {"calculation": "the spins' linear response", "settings": {"transition": "Curie", "functional": "r2SCAN"}}, "method": {"name": "the spins' linear response, for the crystal as relaxed in r²SCAN", "program": "dft"}, "caution": "The crystal's structure or ground state is in some doubt; see the notes after the results.", "structure": {"cell": {"a": 7.483, "c": 3.686}, "sites": [["Sc", "3f", 0.4006, 0, 0], ["Sc", "3g", 0.7472, 0, 0.5], ["Cu", "1a", 0, 0, 0], ["Se", "2d", "1/3", "2/3", 0.5]], "relaxed_in": "r²SCAN", "starting_structure": "a calculated one from the Open Quantum Materials Database"}, "ground_state": {"method": "r²SCAN", "program": "dft", "energy_above_hull_meV_per_atom": 82, "magnetic_order": "ferromagnetic", "kind_of_order_is_decided_in_this_method": false}, "notes_on_the_results": {"notes": ["The calculation in r²SCAN gave no ordering temperature. In this calculation the moments die, so there is nothing to couple.", "The remaining notes are on the crystal's structure and ground state.", "The magnetic order is undecided, since the lowest states are too close to rank with confidence. DFT often gives a metal weak moments that the real one lacks, so this one's may not be real."]}, "run_times": {"this_calculation": ["r²SCAN single point (9 atoms, 128 k-points, spin-polarised, light settings): 22 s on 4 vCPUs (Intel Xeon)."]}}